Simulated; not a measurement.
{"formula": "SbAs2P", "space_group": "R3m", "property": "relaxed structure and formation energy", "method": {"name": "r²SCAN+rVV10", "program": "dft", "known_error": "On layered crystals in our tests, it missed measured formation enthalpies by 0.08 eV per atom and volumes by 1.9% on average. Its competing phases and elements may have used any of our builds. Put on one zero, their energies agreed within 0.13 meV per atom in nine of ten, but about one magnetic run in fifty ended in another state."}, "notes": ["The values with spin–orbit coupling rest on a further run, with no atom moved. All the others leave it out.", "The hull is built from a list of measured and predicted phases of these elements, in the same method. Most of those were relaxed by a learned potential and then loosely by DFT, which in a few left the potential's cell as it was.", "The states at the Fermi level are averaged over about 0.1 eV.", "A label such as As1 counts that element's sites, in the structure's order.", "Our list of phases has no other structure of this formula, so none was compared."], "structure": {"cell": {"a": 3.848, "c": 21.116}, "sites": [["Sb", "3a", 0, 0, 0], ["As", "3a", 0, 0, 0.2198], ["As", "3a", 0, 0, 0.4941], ["P", "3a", 0, 0, 0.7306]], "relaxed_in": "r²SCAN+rVV10", "before_relaxation": {"source": "a calculated one from the Alexandria database", "space_group": "R3m", "cell": {"a": 3.892, "c": 21.341}, "sites": [["Sb", "3a", 0, 0, 0], ["As", "3a", 0, 0, 0.2184], ["As", "3a", 0, 0, 0.4927], ["P", "3a", 0, 0, 0.7302]]}}, "values": {"formation_energy_eV_per_atom": 0.058, "energy_above_hull_meV_per_atom": 63, "cohesive_energy_eV_per_atom": 3.06, "band_gap_eV": 0.0, "states_at_fermi_level_per_eV_per_atom": 0.09, "unenhanced_sommerfeld_coefficient_mJ_per_K2_per_mol_of_atoms": 0.2, "density_g_per_cm3": 5.57, "volume_Å3_per_atom": 22.56, "magnetic_order": "none", "formation_energy_with_spin_orbit_eV_per_atom": 0.06, "band_gap_with_spin_orbit_eV": 0.0, "states_at_fermi_level_with_spin_orbit_per_eV_per_atom": 0.09, "dimensions_of_bonding": 2, "is_polar": true, "nearest_neighbours_Å": {"As–As": 2.55, "Sb–P": 2.6}, "neighbours": {"Sb": "3 P at 2.60 Å and 3 As at 3.27 Å", "As1": "3 As at 2.55 Å and 3 Sb at 3.27 Å", "As2": "3 As at 2.55 Å", "P": "3 Sb at 2.60 Å"}, "shortest_distances_of_other_pairs_Å": {"Sb–Sb": 3.85}, "lowest_mixture_of_other_formulas": [{"formula": "SbAs", "space_group": "R3m", "share_of_atoms": 0.5, "formation_energy_eV_per_atom": -0.011, "structure_is_from": "the Materials Project"}, {"formula": "As", "share_of_atoms": 0.25}, {"formula": "P", "share_of_atoms": 0.25}], "energy_above_that_mixture_meV_per_atom": 63}, "notes_on_the_results": {"notes": ["DFT reaches this structure both by itself and after a learned potential has taken the relaxation's first steps. No distortion of lower symmetry was looked for, except any that an order of spins or orbitals brings, so the crystal may be unstable against one.", "Through its 3 As and 3 P, Sb shares edges with 6 Sb.", "The strongest bonds, judged by their lengths, form layers, and the shortest contact between those is As–P at 3.02 Å.", "The formation energy is relative to rhombohedral Sb, grey As and black P (measured enthalpies usually start from red P or else from white P, which lies higher).", "No moments survive from a start with parallel spins.", "It has no gap, as the valence and conduction bands overlap, by at least 0.55 eV.", "With spin–orbit coupling it has no gap, as the valence and conduction bands overlap by at least 0.54 eV. Without it there is none, as they overlap by at least 0.55 eV. The two overlaps come from different k-points, so a change in them needn't all be the coupling's."]}, "run_times": {"relaxation_and_ground_state": ["The learned potential PET-MAD, first guess at the structure, which DFT may not use (4 atoms): 14 s on 4 vCPUs (AMD EPYC).", "r²SCAN+rVV10 single point, 4 runs (4 atoms): from 6 s (100 k-points, spin-polarised) to 8 s (392 k-points, spin-polarised, light settings) on 4 vCPUs (AMD EPYC), summing to 27 s.", "r²SCAN+rVV10 relaxation, 5 runs (4 atoms): from 9 s (108 k-points, 7 steps) to 18 s (400 k-points, 10 steps) on 4 vCPUs (AMD EPYC), summing to 67 s.", "r²SCAN+rVV10 relaxation (4 atoms, 2,916 k-points, 6 steps): 22 s on 16 vCPUs (AMD EPYC).", "r²SCAN+rVV10 single point with band energies, 3 runs (4 atoms, 500 k-points): from 8 s (bands at 16 k-points) to 13 s (bands at 266 k-points) on 4 vCPUs (AMD EPYC), summing to 29 s.", "r²SCAN+rVV10 single point with band energies (4 atoms, 500 k-points, bands at 838 k-points): 10 s on 16 vCPUs (AMD EPYC).", "r²SCAN+rVV10 single point with density of states (4 atoms, 1,728 k-points): 15 s on 4 vCPUs (AMD EPYC).", "r²SCAN+rVV10+SOC single point with density of states (4 atoms, 1,728 k-points): 24 s on 16 vCPUs (AMD EPYC).", "r²SCAN+rVV10+SOC single point with band energies (4 atoms, 1,728 k-points, bands at 10 k-points): 12 s on 16 vCPUs (AMD EPYC).", "Together these used 28 vCPU-minutes."]}}